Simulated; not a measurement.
{"formula": "EuSe", "space_group": "Fm-3m", "property": "the optical frequencies, with the atoms that move in each", "method": {"name": "lattice dynamics at Γ, starting from the crystal as relaxed in vdW-DF3-opt2", "program": "VASP 6.6.1", "run_in": "vdW-DF3-opt2", "as_run": ["VASP calculated the vibrations at Γ from displacements in vdW-DF3-opt2, for the relaxed crystal, in its magnetic order."], "in_general": "The harmonic frequencies at the zone centre of the primitive cell are calculated in the ground state's own method and magnetic order, for a metal or an insulator. They leave out the longitudinal shift, anharmonicity and the rest of the zone, so they can't show that a crystal is stable. Against 15 or more crystals' measurements, r²SCAN's and HSE06's highest frequency was typically 2 or 3% off, more if soft. Our DFT code gives the force constants, or VASP the forces on displaced atoms, from which our own scripts take them. The scripts impose the crystal's symmetry and the acoustic sum rule, and find the modes.", "caveats": ["The ground state's runs didn't search the filling of the open d or f shell, so a state of lower energy, perhaps with a gap, may have been missed."]}, "notes": ["VASP calculated the vibrations at Γ from displacements in vdW-DF3-opt2, for the relaxed crystal, in its magnetic order."], "structure": {"cell": {"a": 6.03}, "sites": [["Eu", "4a", 0, 0, 0], ["Se", "4b", 0.5, 0.5, 0.5]], "relaxed_in": "vdW-DF3-opt2", "starting_structure": "a measured one from the Crystallography Open Database"}, "values": {"lowest_optical_vibration_at_Γ_in_cm⁻¹": 147, "highest_vibration_at_Γ_without_the_longitudinal_shift_in_cm⁻¹": 147}, "notes_on_the_results": {"notes": ["Optical vibrations at Γ in cm⁻¹: 147 (×3). Its kinetic energy is 66% Se and 34% Eu.", "Each element's frequency in cm⁻¹, if one of its atoms moved in every primitive cell, all in step, with the other atoms held, as a root mean square over sites and directions: Eu 86 and Se 119. The root mean square of all the frequencies at Γ, with the three acoustic ones as zero, is 104 cm⁻¹."]}, "run_times": {"this_calculation": ["VASP, vdW-DF3-opt2 forces in one displaced cell for Γ phonons, 2 runs (2 atoms, 16×16×16 k-mesh, spin-polarised): 3.1 to 4.2 min each on 16 vCPUs (Intel Xeon)."]}}